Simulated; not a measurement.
{"fragment": "Cl", "formula": "Cl", "face": "Ti₅Si₃(0001)", "about": "Part of a network of reactions for the thermal atomic layer deposition of Ti5Si3 on itself. The slab was cut from the crystal at rev-vdW-DF2's lattice (a = 7.444, c = 5.105 Å), and is 7.7 Å thick, with its lowest 53% of atoms held and Si and Ti outermost. In rev-vdW-DF2 it had the lowest surface energy of 13 endings of 3 low-index faces that aren't polar, each in its smallest cell, at chemical potentials midway between those of the film's equilibria with its two neighbouring solids. It's a magnet in rev-vdW-DF2, with up to 0.3 μB on an atom, and the learned potentials that proposed its structures take no spin. In rev-vdW-DF2's tests of this slab with Cl, CO and an adatom, a finer k-mesh than the energies' moved an energy of adsorption by up to 0.005 eV (0.2%), and more held layers by 0.08 eV (3.8%), where the percentages are of those energies' mean size. The moments lie in the slab's held underside, and the calculated crystal has none. They vary by a few μB a cell with the method and the k-mesh, at little cost in energy. r²SCAN+rVV10 would make the clean slab a stronger magnet, and 10 meV an atom lower than without spin, but that state isn't used.", "method": "Plane-wave PAW DFT. rev-vdW-DF2 made the structures and vibrations, from starts that learned potentials proposed, and r²SCAN+rVV10, optB88-vdW and RPBE are single points on those structures. optB88-vdW is close kin to rev-vdW-DF2, so their agreement shows little, and RPBE has no dispersion, so it binds large fragments too weakly. A star marks what is adsorbed. Each fragment is alone in its cell on a clean face, where a film that grows is crowded and rough. Energies are electronic, with no zero-point energy unless they say so. The slab is Ti54Si36, with its lowest 48 atoms held, in a cell of 1.44 nm² by 22.5 Å, with a dipole correction. Its k-mesh is 2×2 shifted for structures and 3×3 shifted for energies, which are extrapolated from a Gaussian smearing of 0.2 eV. Each energy had a search for lower electronic states. rev-vdW-DF2's also tested for a magnet, and the other methods have spin only where it found one. Free molecules and solids were relaxed in rev-vdW-DF2 too, in cells and meshes of their own, and each method has one cutoff for them and the slab. Atoms count as bonded within 1.22 times the sum of their covalent radii plus 0.1 Å, and hollows of different stacking aren't told apart. Wavenumbers are with the slab held still, so by the reduced mass the stretch of a bond to one of its atoms is too low, by up to about half where that atom is much the lighter.", "search": "The learned potential PET-MAD relaxed 32 starts, which were made by docking it at random sites. Another learned potential relaxed 48 more starts. DFT relaxed 1 of the proposed structures.", "known_errors": ["Against 9 binding energies of H, O and small molecules on Ru, Rh and Ir, derived from measurements, the mean absolute error was 0.33 eV (29% of the mean size) in rev-vdW-DF2, 0.49 (43%) in r²SCAN+rVV10, 0.33 (29%) in optB88-vdW and 0.29 (25%) in RPBE. In rev-vdW-DF2, all of them were too strong. RPBE's error is mostly that of NH₃ and two alkanes, which it binds too weakly or not at all. In rev-vdW-DF2, 7 differences between them of over 0.2 eV (0.61 on average) were 25% off, and 100% had the right sign. So rev-vdW-DF2 missed our pass mark (0.2 eV and 25%, with differences under 50% off and 85% right in sign). Trends between faces are barely tested. No measured case had a halogen, a precursor or a large ligand, or was on Mo or a compound.", "A random 75 early fragments were searched again, about three times as hard and from another seed. In rev-vdW-DF2 that found a state over 0.1 eV lower (3% of a mean formation energy) in 6 of them, by at most 0.8 eV. The larger ones among them had had about 50 to 65 starts on PET-MAD, where later ones have 112."], "adsorption_energy_eV": {"reaction": "Cl(g) → Cl*", "unpaired_electrons_in_the_gas": 1, "rev-vdW-DF2": -5.11, "r²SCAN+rVV10": -5.22, "optB88-vdW": -5.05, "RPBE": -4.45, "range": "0.77 eV, 16% of their mean size (0.17 eV without RPBE)", "signs": "agree"}, "formation_energy_eV": {"reaction": "HCl(g) → Cl* + 0.5 H2(g)", "rev-vdW-DF2": -2.83, "r²SCAN+rVV10": -2.96, "optB88-vdW": -2.85, "RPBE": -2.25, "range": "0.71 eV, 26% of their mean size (0.13 eV without RPBE)", "signs": "agree"}, "desorption": {"about": "Whole, by detailed balance with an ideal gas, assuming that every collision sticks with no barrier, on 15 sites a nm². It may react sooner. The adsorbate's atoms vibrate harmonically on a rigid slab, with imaginary modes and those under 50 cm⁻¹ raised to that, which understates the entropy of what is loosely bound.", "°C": [200, 300, 400], "rev-vdW-DF2_zero_point_change_on_adsorbing_eV": 0.04, "free_energy_of_adsorption_at_10_Pa_eV": {"rev-vdW-DF2": [-4.07, -3.86, -3.64], "r²SCAN+rVV10": [-4.19, -3.97, -3.76], "optB88-vdW": [-4.01, -3.8, -3.59], "RPBE": [-3.42, -3.2, -2.99]}, "log10_rate_constant_per_s": {"rev-vdW-DF2": [-39.2, -29.8, -23.2], "r²SCAN+rVV10": [-40.5, -30.9, -24.1], "optB88-vdW": [-38.6, -29.3, -22.8], "RPBE": [-32.2, -24.1, -18.3], "range": [8.3, 6.8, 5.8], "range_without_RPBE": [1.9, 1.6, 1.3]}}, "in_rev-vdW-DF2": {"bonded": "Cl to 3 Ti", "bonds_to_the_slab_Å": {"Cl1–Ti(s)": [2.5, 2.5, 2.5]}, "bader_charge_e": -0.73, "work_function_eV": {"clean": 4.54, "with_it": 4.53}, "d_band_centre_of_the_bonded_atoms_when_clean_eV": 0.95, "moment_of_the_cell_μB": {"clean": 2.07, "with_it": 3.38}, "largest_move_of_a_slab_atom_Å": 0.17, "wavenumbers_cm-1": "180 180 214", "structure_Å": "Cl1 0.00 0.00 1.52; Ti(s) 0.00 -1.86 -0.15; Ti(s) -1.61 0.93 -0.16; Ti(s) 1.61 0.93 -0.15"}, "doubts": ["Some of these results are doubtful; see the notes after them."], "notes_on_the_results": {"doubts": ["It has no spin in r²SCAN+rVV10, which would make the slab a stronger magnet. Its energy includes rev-vdW-DF2's change with spin less the clean slab's, of -0.03 eV.", "It had the program's warning on its electronic state: unconfirmed state."]}, "run_times": ["a search for a fragment's poses with the learned potential PET-MAD (91 atoms): 75 s on 16 vCPUs (AMD EPYC).", "relaxations with a learned potential, and not DFT (91 atoms): 5 s on one shared H100.", "rev-vdW-DF2 relaxation of a slab, 2 runs (90 to 91 atoms): 244 to 360 s each on 16 vCPUs (AMD EPYC).", "rev-vdW-DF2 single point on a slab, with a search for lower electronic states, 5 runs (90 to 91 atoms): 138 to 2,353 s each on 16 vCPUs (AMD EPYC, Intel Xeon).", "r²SCAN+rVV10 single point on a slab, with a search for lower electronic states, 2 runs (90 to 91 atoms): 187 to 231 s each on 16 vCPUs (AMD EPYC).", "optB88-vdW single point on a slab, with a search for lower electronic states, 2 runs (90 to 91 atoms): 1,603 to 2,175 s each on 16 vCPUs (Intel Xeon).", "RPBE single point on a slab, with a search for lower electronic states, 2 runs (90 to 91 atoms): 799 to 1,215 s each on 16 vCPUs (AMD EPYC, Intel Xeon).", "rev-vdW-DF2 force constants of an adsorbate by finite differences in the DFT code (91 atoms): 261 s on 16 vCPUs (AMD EPYC)."]}